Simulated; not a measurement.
{"formula": "BaPt2BiSb", "space_group": "P2_1/m", "property": "electric field gradients and quadrupole couplings", "method": {"name": "r²SCAN+rVV10", "program": "dft", "known_error": "These runs use's own PAW data, which differ from the ground state's."}, "notes": ["Spin–orbit coupling is left out, which can move the gradients at and beside Pt, Bi and Sb. In our tests it moved some heavy elements' by next to nothing, and Bi's in Bi₂Se₃ by over half."], "caution": "Some of these results are doubtful; see the notes after them.", "structure": {"cell": {"a": 4.955, "b": 4.802, "c": 10.543, "beta": 92.17}, "sites": [["Ba", "2e", 0.2363, 0.25, 0.2487], ["Pt", "2e", 0.2568, 0.25, 0.6088], ["Pt", "2e", 0.8218, 0.25, 0.0025], ["Bi", "2e", 0.3039, 0.25, 0.8781], ["Sb", "2e", 0.7494, 0.25, 0.5034]], "relaxed_in": "r²SCAN+rVV10", "starting_structure": "a calculated one from the Open Quantum Materials Database"}, "values": {"sites": {"Ba": {"Vzz_1e21_V_per_m2": -4.65, "asymmetry": 0.72, "isotope": "137Ba", "quadrupole_coupling_size_MHz": 26.5, "highest_NQR_line_MHz": 14.4}, "Pt1": {"Vzz_1e21_V_per_m2": -4.34, "asymmetry": 0.88}, "Pt2": {"Vzz_1e21_V_per_m2": -9.4, "asymmetry": 0.95}, "Bi": {"Vzz_1e21_V_per_m2": 12.4, "asymmetry": 0.11, "Vzz_axis": "at 86° to its shortest bond (to Pt)", "isotope": "209Bi", "quadrupole_coupling_size_MHz": 127, "highest_NQR_line_MHz": 21.1}, "Sb": {"Vzz_1e21_V_per_m2": -17.5, "asymmetry": 0.36, "isotope": "121Sb", "quadrupole_coupling_size_MHz": 230, "highest_NQR_line_MHz": 67.3}}}, "ground_state": {"method": "r²SCAN+rVV10", "program": "dft", "energy_above_hull_meV_per_atom": 21, "magnetic_order": "none"}, "notes_on_the_results": {"notes": ["The gradients are for atoms at rest. Vzz is the tensor's principal value of largest size. A coupling is the size of eQVzz/h, for the isotope's tabulated quadrupole moment Q (Stone, IAEA, INDC(NDS)-0833, 2021, and for Bi arXiv:2503.19488). A site's number counts its element's sites in the structure's order.", "By Löwdin's projections in the DFT code, Bi's p orbital along the axis of Vzz holds 1.09 electrons, and the two across it 1.11 each on average. These counts move charge from anions to cations, so they compare only between sites with like neighbours, and to about 0.03 electron. In our tests an imbalance of under 0.2 electron followed the gradient poorly.", "The gradient at Pt1 and Pt2 is what is left of large parts that cancel.", "At Ba, Pt1, Pt2 and Sb, a coarser mesh of k-points may change the gradient by up to a quarter, or by 0.04 × 10²¹ V/m² where it is small.", "We haven't compared a gradient at Pt1 and Pt2 with measurement, so the known error doesn't cover it.", "Where the asymmetry is near 1, Vzz's sign and axis say little.", "The remaining notes are on the crystal's structure and ground state.", "The crystal lies 21 meV per atom above another structure of this formula, one from OQMD in space group P2_1/m too but with its atoms arranged differently."]}, "run_times": {"this_property": ["r²SCAN+rVV10 single point with electric field gradients (10 atoms, 1,584 k-points): 1.8 min on 16 vCPUs (Intel Xeon).", "r²SCAN+rVV10 single point with electric field gradients on a coarser k-mesh as a check (10 atoms, 756 k-points): 1.8 min on 4 vCPUs (Intel Xeon).", "r²SCAN+rVV10 single point (10 atoms, 360 k-points): 48 s on 16 vCPUs (Intel Xeon).", "Together these used 48 vCPU-minutes."]}}